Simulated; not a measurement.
{"formula": "Rb2V3O8", "space_group": "P4bm", "property": "relaxed structure and formation energy", "method": {"name": "r²SCAN+U (U = 1 eV on V)", "program": "dft", "known_error": "On oxides and halides with a U in our tests, it missed measured formation enthalpies by 0.03 eV per atom and volumes by 1% on average. Its competing phases and elements may have used any of our builds. Put on one zero, their energies agreed within 0.13 meV per atom in nine of ten, but about one magnetic run in fifty ended in another state."}, "notes": ["A learned potential took the relaxation's first steps, and DFT finished it. No distortion of lower symmetry was looked for, except any that an order of spins or orbitals brings, so the crystal may be unstable against one.", "The hull is built from a list of measured and predicted phases of these elements, in the same method. Most of those were relaxed by a learned potential and then loosely by DFT, which in a few left the potential's cell as it was.", "The energies of the metals with a U, and of O₂, F₂ and Cl₂, each have a shift that is fitted to measured formation enthalpies.", "A label such as V1 counts that element's sites, in the structure's order.", "The formation energy is relative to bcc Rb, V's fitted energy and O₂'s fitted energy.", "The relaxed crystal is itself among the listed phases, one from the Materials Project.", "In our tests on six oxides and oxyhalides of Ti or V with one d electron, the gap in r²SCAN with a U was 0.1 to 0.7 eV too narrow in three, but about 0.8 too wide in the three whose measured gaps are only 0.1 to 0.2 eV.", "r²SCAN+U can choose the wrong magnetic order, or give one to a crystal that really has none.", "A U can give moments to a compound with one d electron that really has none, as it does the metal SrVO₃, and VO₂, whose ions really pair."], "caution": "Some of these results are doubtful; see the notes after them.", "values": {"formation_energy_eV_per_atom": -2.46, "energy_above_hull_meV_per_atom": 0, "band_gap_eV": 1.73, "gap_is_direct": true, "least_direct_gap_eV": 1.73, "density_g_per_cm3": 3.38, "volume_Å3_per_atom": 17.09, "magnetic_order": "ferromagnetic", "kind_of_order_is_decided_in_this_method": false, "net_moment_μB_per_formula_unit": 1.0, "dimensions_of_bonding": 3, "is_polar": true, "nearest_neighbours_Å": {"V–O": 1.6, "Rb–O": 2.85}, "neighbours": {"Rb": "10 O at 2.85 to 3.58 Å [3 more O at 4.17 to 4.18 Å]", "V1": "5 O (1 at 1.60 and 4 at 1.96 Å) [VO₅ square pyramid]", "V2": "4 O (1 at 1.63, 2 at 1.71 and 1 at 1.80 Å) [VO₄ tetrahedron, uneven bonds]", "O1": "1 V at 1.60 Å and 4 Rb at 3.58 Å", "O2": "2 V at 1.80 Å (138° apart) and 2 Rb at 2.94 Å", "O3": "1 V at 1.63 Å and 3 Rb (1 at 2.85 and 2 at 2.99 Å)", "O4": "2 V at 1.71 and 1.96 Å (141° apart) and 2 Rb at 3.01 and 3.30 Å"}, "shortest_distances_of_other_pairs_Å": {"V–V": 3.36, "Rb–V": 3.64}, "lowest_mixture_of_other_formulas": [{"formula": "RbVO3", "space_group": "Pbcm", "share_of_atoms": 0.769, "formation_energy_eV_per_atom": -2.426, "structure_is_from": "the Materials Project"}, {"formula": "VO2", "space_group": "P2_1/c", "share_of_atoms": 0.231, "formation_energy_eV_per_atom": -2.465, "structure_is_from": "our own calculations"}], "energy_above_that_mixture_meV_per_atom": -25}, "structure": {"cell": {"a": 8.898, "c": 5.614}, "sites": [["Rb", "4c", 0.1698, 0.6698, 0], ["V", "2a", 0, 0, 0.4695], ["V", "4c", 0.3664, 0.8664, 0.4749], ["O", "2a", 0, 0, 0.7546], ["O", "2b", 0.5, 0, 0.3594], ["O", "4c", 0.3703, 0.8703, 0.7655], ["O", "8d", 0.085, 0.1929, 0.3672]], "relaxed_in": "r²SCAN+U (U = 1 eV on V)", "before_relaxation": {"source": "a calculated one from the Materials Project", "space_group": "P4bm", "cell": {"a": 8.902, "c": 5.596}, "sites": [["Rb", "4c", 0.169, 0.669, 0], ["V", "2a", 0, 0, 0.4665], ["V", "4c", 0.366, 0.866, 0.4749], ["O", "2a", 0, 0, 0.7557], ["O", "2b", 0.5, 0, 0.36], ["O", "4c", 0.3694, 0.8694, 0.769], ["O", "8d", 0.0844, 0.192, 0.3651]]}}, "notes_on_the_results": {"notes": ["The lowest orders that were compared lie within 1 meV per magnetic atom of each other, so in this method the crystal would order only below about 10 K, if at all, unless other pairs of spins couple more strongly.", "Through its 5 O, V1 shares corners with 4 V (V–O–V 141°). Through its 4 O, V2 shares corners with 3 V (V–O–V 138 to 141°). That count leaves out Rb.", "Another structure of this formula, one from the Materials Project in space group P4bm too but with its atoms arranged differently, lies 10 meV per atom above the crystal.", "The magnetic order is undecided, since the lowest states are too close to rank with confidence.", "Occupations of the d shells' natural orbitals, out of 1 for each spin, with U = 1 eV on V: V1, majority 0.94, 0.37, 0.29 × 2, 0.24 and minority 0.32, 0.24 × 2, 0.23, 0.09; V2, majority 0.38, 0.34 × 2, 0.31 × 2 and minority 0.37, 0.34, 0.32, 0.30, 0.29.", "The electrons with a U may settle in several states, and this is the lowest that a search found in this cell.", "The band gap is direct, at Γ. Both edges of the gap belong to the majority spin."]}, "run_times": {"relaxation_and_ground_state": ["The learned potential PET-OMat, first guess at the structure, which DFT may not use (26 atoms): 14 s on 4 vCPUs (AMD EPYC).", "r²SCAN+U single point, 10 runs (26 atoms): from 13 s (24 k-points, light settings) to 1.7 min (128 k-points, spin-polarised) on 4 vCPUs, summing to 6.1 min.", "r²SCAN+U single point, 7 runs (spin-polarised): from 18 s (26 atoms, 90 k-points) to 79 s (52 atoms, 64 k-points) on 16 vCPUs (AMD EPYC), summing to 4.4 min.", "r²SCAN+U search for the lowest filling of the orbitals, 2 runs (26 atoms, 8 k-points, spin-polarised, light settings): 26 to 30 s each on 4 vCPUs (Intel Xeon).", "r²SCAN+U relaxation (26 atoms, 24 k-points, spin-polarised, 7 steps): 96 s on 4 vCPUs (Intel Xeon Platinum 8259CL).", "r²SCAN+U single point with band energies, 2 runs (26 atoms, 128 k-points, spin-polarised): 61 s (bands at 24 k-points) and 96 s (bands at 11 k-points) on 4 vCPUs.", "Together these used 1.9 vCPU-hours."]}}